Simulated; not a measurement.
{"formula": "Be2Ge2As3P", "space_group": "C2", "property": "surface energy and band edges", "of": {"face": "(1 1 0)", "terminations": ["half a plane of As, with Be at 0.62 Å beneath it as cut", "half a plane of As, with Be at 0.55 Å, As at 1.07 Å and Ge at 1.83 Å beneath it as cut"]}, "method": {"name": "r²SCAN on a slab, with HSE06 for the band edges that are marked so", "program": "dft", "known_error": "In our tests on ten faces, ionisation energies were on average 0.4 eV off in HSE06 and 0.8 in r²SCAN, and up to 1.1 and 1.7 too low (MgO), and seven faces' affinities 0.3 and 0.4 eV off on average, and up to 0.9 and 1.2; the surface energy is untested."}, "notes": ["The band edges are the crystal's own, and leave out the face's states in the gap, which either side may hold.", "The cut leaves half of one plane on each side, and a face that ends in a whole plane can have very different values.", "The cut breaks 6.2 Be–As (2.25 to 2.26 Å), 3.1 Be–P (2.18 Å) and 3.1 Ge–As (2.42 Å) bonds per nm², for the two new faces together.", "The slab's two sides differ, so its energy and stress are their means, and any pair of numbers is in the order of the terminations.", "The slab is bare and stoichiometric. A learned potential (PET-OMat) chose its cut and starting positions, from which r²SCAN relaxed it, with its middle held. A reconstruction may have been missed."], "caution": "Some of these results are doubtful; see the notes after them.", "structure": {"cell": {"a": 11.984, "b": 5.35, "c": 5.342, "beta": 116.46}, "sites": [["Be", "4c", 0.1216, 0, 0.8631], ["Ge", "4c", 0.1235, 0.4864, 0.379], ["As", "2a", 0, 0.7696, 0], ["As", "4c", 0.2501, 0.2428, 0.2199], ["P", "2b", 0, 0.2189, 0.5]], "relaxed_in": "r²SCAN", "starting_structure": "a calculated one from the Open Quantum Materials Database", "slab": {"atoms": 80, "thickness_A": 23.9, "surface_cell": {"a": 6.56, "b": 10.01, "gamma": 102.8}}}, "values": {"mean_surface_energy_J_per_m2": 1.11, "ionisation_energy_eV": [4.82, 4.61], "electron_affinity_eV": [3.89, 3.68], "ionisation_energy_hse06_eV": [5.01, 4.79], "electron_affinity_hse06_eV": [3.68, 3.46], "empty_surface_states_below_conduction_bottom_eV": 0.68, "mean_tensile_surface_stress_averaged_over_directions_N_per_m": 2.6, "outer_atoms_move_out_from_slab_middle_A": [{"As": -0.11}, {"As": -0.02}]}, "ground_state": {"method": "r²SCAN", "program": "dft", "energy_above_hull_meV_per_atom": 3, "magnetic_order": "none"}, "notes_on_the_results": {"notes": ["Relaxing moves Be atoms by up to 1.0 Å, so the values are of a face that has rearranged, and may no longer end as it was cut.", "Another cut of this face, which the learned potential puts about as low or lower, wasn't calculated to the end or failed a check.", "The remaining notes are on the crystal's structure and ground state.", "At its size, the gap in r²SCAN is typically 20 to 40% too narrow, by our tests, and can be under half the real one."]}, "run_times": {"this_property": ["The learned potential PET-OMat, first guess at the structure, which DFT may not use (8 atoms): 13 s on 4 vCPUs (AMD EPYC).", "The learned potential PET-OMat, screening and relaxations of candidate slabs, 3 runs (at most 128 atoms): from 64 s (1 face) to 4.4 min (15 faces) on 16 vCPUs, summing to 6.6 min.", "r²SCAN single point, 26 runs: from 16 s (16 atoms, 126 k-points) to 6.0 min (80 atoms, 54 k-points, cell with vacuum) on 16 vCPUs (AMD EPYC), summing to 31 min.", "r²SCAN single point, 5 runs: from 25 s (8 atoms, 225 k-points) to 33 s (24 atoms, 9 k-points, cell with vacuum) on 4 vCPUs (AMD EPYC), summing to 2.4 min.", "r²SCAN relaxation in a fixed cell, 8 runs (cell with vacuum): from 24 s (24 atoms, 16 k-points, 5 steps) to 3.9 min (80 atoms, 12 k-points, 6 steps) on 16 vCPUs (AMD EPYC), summing to 10 min.", "r²SCAN single point with band energies, 4 runs (cell with vacuum): from 78 s (40 atoms, 25 k-points, bands at 20 k-points) to 3.8 min (80 atoms, 15 k-points, bands at 17 k-points) on 16 vCPUs (AMD EPYC), summing to 8.8 min.", "r²SCAN single point with band energies, 2 runs (8 atoms, bands at 1 k-point): 12 s (5×5×5 k-mesh) and 13 s (135 k-points) on 4 vCPUs (AMD EPYC).", "HSE06 single point with band energies (8 atoms, 5×5×5 k-mesh, bands at 3 k-points): 44 s on 16 vCPUs (AMD EPYC).", "HSE06 single point, 4 runs (cell with vacuum): from 7.4 min (24 atoms, 9 k-points) to 1.8 h (48 atoms, 6 k-points) on 16 vCPUs (AMD EPYC), summing to 2.5 h.", "Together these used 56 vCPU-hours.", "These runs were for 6 cuts of its faces together."]}}